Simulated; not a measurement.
{"series": "Wet etching of Si(OH)₃–OH, with 1 further water molecule", "what_changes": "the etchant", "about": "These values are gathered from the members' own records, and the series may have further members that aren't given here. A pair of members is compared in the methods that have both. The methods disagree on it if two put it in opposite orders, each by more than any stated margin, and it's otherwise too close to tell if one is within that margin. Signs are counted likewise. A percentage is null where the mean size is within the margin. Agreement between methods doesn't show that they're right.", "quantities": [{"quantity": "the free-energy barrier at 25 °C, in kJ/mol, as the largest rise from the separate reactants, their complex or an intermediate", "methods_and_checks": ["Each cluster is a free molecule, whose name gives the bond that breaks after a dash, or as atoms 1 and 2 of its SMILES, and one step's rate isn't a film's etch rate. The functionals' values are def2-TZVPD single points by PySCF 2.15.1, in SMD water unless another continuum is named, on B3LYP-D4's structures, which a learned potential proposed, and with B3LYP-D4's vibrations. Any CCSD(T) is Psi4 1.11's DLPNO, with MP2's correction to the basis limit and ωB97M-V's solvation. The separate reactants are the cluster alone, and the etchant with its waters, each at 1 mol/L but for water, which is pure. Every method's barrier is along the path whose top is the lowest found by ωB97M-V, though it may start from a minimum beside that path, and every method's highest free energy is on that same path, which needn't be the lowest by the other methods. These calculations missed their check against measurements. ωB97M-V's barriers are 13 kJ/mol (17%) off on average for molecules in water, and order 49 of 53 clearly different pairs rightly, but its differences are about as far off as the measured ones are large. Against films' etch rates it's 27 kJ/mol (30%) off for Si, Ge and their compounds, and 44 (54%) too low for metals' oxides. It orders only 24 of 35 clear pairs of films rightly, and wrongly makes nitride faster than silica in dilute HF, and Ge slower than Si in H₂O₂.", {"for": ["OH⁻", "H₃O⁺ (hydrolysis)", "F⁻", "HF₂⁻"], "about": "The continuum alone hydrates a small ion too weakly, so with few waters the separate reactants lie too high, by tens of kJ/mol where there are none, and the levels above them are too low. The barrier can still be much higher, with so little water to carry a proton or hydrate the group that leaves."}, {"for": ["OH⁻", "H₃O⁺ (hydrolysis)"], "about": "Water's own path also runs in such a bath, so a barrier above water's doesn't mean that this etchant slows the step."}], "members": [{"member": "water", "note": "Associative.", "ωB97M-V": 106.5, "PBE0-D3(BJ)": 101.8, "r²SCAN-D4": 93.2, "LC-ωPBE-D3(BJ)": 105.1, "CCSD(T)": 115.0, "ωB97M-V in C-PCM": 108.1}, {"member": "OH⁻", "note": "Associative.", "ωB97M-V": 47.9, "PBE0-D3(BJ)": 53.0, "r²SCAN-D4": 49.1, "LC-ωPBE-D3(BJ)": 50.3, "CCSD(T)": 51.3, "ωB97M-V in C-PCM": 42.4}, {"member": "H₃O⁺ (hydrolysis)", "note": "Associative.", "ωB97M-V": 55.9, "PBE0-D3(BJ)": 60.5, "r²SCAN-D4": 60.2, "LC-ωPBE-D3(BJ)": 59.3, "CCSD(T)": 58.6, "ωB97M-V in C-PCM": 48.5}, {"member": "HF", "note": "Associative.", "ωB97M-V": 77.8, "PBE0-D3(BJ)": 81.1, "r²SCAN-D4": 70.6, "LC-ωPBE-D3(BJ)": 82.4, "CCSD(T)": 86.3, "ωB97M-V in C-PCM": 86.9}, {"member": "F⁻", "note": "Associative.", "ωB97M-V": 57.1, "PBE0-D3(BJ)": 61.8, "r²SCAN-D4": 56.0, "LC-ωPBE-D3(BJ)": 64.4, "CCSD(T)": 56.8, "ωB97M-V in C-PCM": 57.9}, {"member": "HF₂⁻", "note": "Associative.", "ωB97M-V": 35.8, "PBE0-D3(BJ)": 42.9, "r²SCAN-D4": 38.4, "LC-ωPBE-D3(BJ)": 44.0, "CCSD(T)": 36.7, "ωB97M-V in C-PCM": 37.6}, {"member": "H₃PO₄", "note": "Associative.", "ωB97M-V": 56.3, "PBE0-D3(BJ)": 51.4, "r²SCAN-D4": 46.9, "LC-ωPBE-D3(BJ)": 53.3, "CCSD(T)": 61.5, "ωB97M-V in C-PCM": 55.6}], "agreement": {"margin": 4.0, "all methods": {"on_each_member's_sign": {"agree": 7, "disagree": 0}, "on_each_pair's_order": {"agree": 17, "disagree": 3, "too_close_to_tell": 1}}, "PBE0-D3(BJ) against ωB97M-V": {"on_each_member's_sign": {"agree": 7, "disagree": 0}, "on_each_pair's_order": {"agree": 17, "disagree": 0, "too_close_to_tell": 4}, "mean_difference": 2.17, "mean_absolute_difference_as_percent_of_the_mean_size": 7.9, "mean_absolute_difference_in_changes_between_members_as_percent_of_their_mean_size": 20.9}, "r²SCAN-D4 against ωB97M-V": {"on_each_member's_sign": {"agree": 7, "disagree": 0}, "on_each_pair's_order": {"agree": 17, "disagree": 0, "too_close_to_tell": 4}, "mean_difference": -3.27, "mean_absolute_difference_as_percent_of_the_mean_size": 8.9, "mean_absolute_difference_in_changes_between_members_as_percent_of_their_mean_size": 31.2}, "LC-ωPBE-D3(BJ) against ωB97M-V": {"on_each_member's_sign": {"agree": 7, "disagree": 0}, "on_each_pair's_order": {"agree": 17, "disagree": 0, "too_close_to_tell": 4}, "mean_difference": 3.07, "mean_absolute_difference_as_percent_of_the_mean_size": 6.9, "mean_absolute_difference_in_changes_between_members_as_percent_of_their_mean_size": 19.5}, "CCSD(T) against ωB97M-V": {"on_each_member's_sign": {"agree": 7, "disagree": 0}, "on_each_pair's_order": {"agree": 18, "disagree": 0, "too_close_to_tell": 3}, "mean_difference": 4.13, "mean_absolute_difference_as_percent_of_the_mean_size": 6.7, "mean_absolute_difference_in_changes_between_members_as_percent_of_their_mean_size": 16.1}, "ωB97M-V in C-PCM against ωB97M-V": {"on_each_member's_sign": {"agree": 7, "disagree": 0}, "on_each_pair's_order": {"agree": 18, "disagree": 0, "too_close_to_tell": 3}, "mean_difference": -0.0429, "mean_absolute_difference_as_percent_of_the_mean_size": 6.2, "mean_absolute_difference_in_changes_between_members_as_percent_of_their_mean_size": 24.3}}}, {"quantity": "the path's highest free energy above the separate reactants at 25 °C, in kJ/mol", "methods_and_checks": ["Each cluster is a free molecule, whose name gives the bond that breaks after a dash, or as atoms 1 and 2 of its SMILES, and one step's rate isn't a film's etch rate. The functionals' values are def2-TZVPD single points by PySCF 2.15.1, in SMD water unless another continuum is named, on B3LYP-D4's structures, which a learned potential proposed, and with B3LYP-D4's vibrations. Any CCSD(T) is Psi4 1.11's DLPNO, with MP2's correction to the basis limit and ωB97M-V's solvation. The separate reactants are the cluster alone, and the etchant with its waters, each at 1 mol/L but for water, which is pure. Every method's barrier is along the path whose top is the lowest found by ωB97M-V, though it may start from a minimum beside that path, and every method's highest free energy is on that same path, which needn't be the lowest by the other methods. These calculations missed their check against measurements. ωB97M-V's barriers are 13 kJ/mol (17%) off on average for molecules in water, and order 49 of 53 clearly different pairs rightly, but its differences are about as far off as the measured ones are large. Against films' etch rates it's 27 kJ/mol (30%) off for Si, Ge and their compounds, and 44 (54%) too low for metals' oxides. It orders only 24 of 35 clear pairs of films rightly, and wrongly makes nitride faster than silica in dilute HF, and Ge slower than Si in H₂O₂.", {"for": ["OH⁻", "H₃O⁺ (hydrolysis)", "F⁻", "HF₂⁻"], "about": "The continuum alone hydrates a small ion too weakly, so with few waters the separate reactants lie too high, by tens of kJ/mol where there are none, and the levels above them are too low. The barrier can still be much higher, with so little water to carry a proton or hydrate the group that leaves."}, {"for": ["OH⁻", "H₃O⁺ (hydrolysis)"], "about": "Water's own path also runs in such a bath, so a barrier above water's doesn't mean that this etchant slows the step."}], "members": [{"member": "water", "ωB97M-V": 106.5, "PBE0-D3(BJ)": 101.8, "r²SCAN-D4": 93.2, "LC-ωPBE-D3(BJ)": 105.1, "CCSD(T)": 115.0, "ωB97M-V in C-PCM": 108.1}, {"member": "OH⁻", "ωB97M-V": 20.6, "PBE0-D3(BJ)": 23.3, "r²SCAN-D4": 17.4, "LC-ωPBE-D3(BJ)": 26.9, "CCSD(T)": 22.6, "ωB97M-V in C-PCM": 4.4}, {"member": "H₃O⁺ (hydrolysis)", "ωB97M-V": 55.9, "PBE0-D3(BJ)": 60.5, "r²SCAN-D4": 60.2, "LC-ωPBE-D3(BJ)": 59.3, "CCSD(T)": 58.6, "ωB97M-V in C-PCM": 48.5}, {"member": "HF", "ωB97M-V": 77.8, "PBE0-D3(BJ)": 81.1, "r²SCAN-D4": 70.6, "LC-ωPBE-D3(BJ)": 82.4, "CCSD(T)": 86.3, "ωB97M-V in C-PCM": 86.9}, {"member": "F⁻", "ωB97M-V": 43.2, "PBE0-D3(BJ)": 43.3, "r²SCAN-D4": 33.2, "LC-ωPBE-D3(BJ)": 53.7, "CCSD(T)": 41.4, "ωB97M-V in C-PCM": 40.7}, {"member": "HF₂⁻", "ωB97M-V": 35.8, "PBE0-D3(BJ)": 42.9, "r²SCAN-D4": 36.3, "LC-ωPBE-D3(BJ)": 44.0, "CCSD(T)": 36.7, "ωB97M-V in C-PCM": 37.6}, {"member": "H₃PO₄", "ωB97M-V": 56.3, "PBE0-D3(BJ)": 51.4, "r²SCAN-D4": 46.9, "LC-ωPBE-D3(BJ)": 53.3, "CCSD(T)": 61.5, "ωB97M-V in C-PCM": 55.6}], "agreement": {"margin": 4.0, "all methods": {"on_each_member's_sign": {"agree": 7, "disagree": 0}, "on_each_pair's_order": {"agree": 18, "disagree": 1, "too_close_to_tell": 2}}, "PBE0-D3(BJ) against ωB97M-V": {"on_each_member's_sign": {"agree": 7, "disagree": 0}, "on_each_pair's_order": {"agree": 19, "disagree": 0, "too_close_to_tell": 2}, "mean_difference": 1.17, "mean_absolute_difference_as_percent_of_the_mean_size": 6.9, "mean_absolute_difference_in_changes_between_members_as_percent_of_their_mean_size": 16.3}, "r²SCAN-D4 against ωB97M-V": {"on_each_member's_sign": {"agree": 7, "disagree": 0}, "on_each_pair's_order": {"agree": 19, "disagree": 0, "too_close_to_tell": 2}, "mean_difference": -5.47, "mean_absolute_difference_as_percent_of_the_mean_size": 12.1, "mean_absolute_difference_in_changes_between_members_as_percent_of_their_mean_size": 22.5}, "LC-ωPBE-D3(BJ) against ωB97M-V": {"on_each_member's_sign": {"agree": 7, "disagree": 0}, "on_each_pair's_order": {"agree": 19, "disagree": 0, "too_close_to_tell": 2}, "mean_difference": 4.09, "mean_absolute_difference_as_percent_of_the_mean_size": 9.4, "mean_absolute_difference_in_changes_between_members_as_percent_of_their_mean_size": 17.6}, "CCSD(T) against ωB97M-V": {"on_each_member's_sign": {"agree": 7, "disagree": 0}, "on_each_pair's_order": {"agree": 20, "disagree": 0, "too_close_to_tell": 1}, "mean_difference": 3.71, "mean_absolute_difference_as_percent_of_the_mean_size": 7.5, "mean_absolute_difference_in_changes_between_members_as_percent_of_their_mean_size": 13.9}, "ωB97M-V in C-PCM against ωB97M-V": {"on_each_member's_sign": {"agree": 7, "disagree": 0}, "on_each_pair's_order": {"agree": 19, "disagree": 0, "too_close_to_tell": 2}, "mean_difference": -2.04, "mean_absolute_difference_as_percent_of_the_mean_size": 9.9, "mean_absolute_difference_in_changes_between_members_as_percent_of_their_mean_size": 27.7}}}, {"quantity": "the free energy of the whole reaction with the neutral reagent, between separate molecules with no explicit water at 25 °C, in kJ/mol", "methods_and_checks": ["Each cluster is a free molecule, whose name gives the bond that breaks after a dash, or as atoms 1 and 2 of its SMILES, and one step's rate isn't a film's etch rate. The functionals' values are def2-TZVPD single points by PySCF 2.15.1, in SMD water unless another continuum is named, on B3LYP-D4's structures, which a learned potential proposed, and with B3LYP-D4's vibrations. Any CCSD(T) is Psi4 1.11's DLPNO, with MP2's correction to the basis limit and ωB97M-V's solvation. The separate reactants are the cluster alone, and the etchant with its waters, each at 1 mol/L but for water, which is pure.", "Against eight measured equilibria, ωB97M-V's net reactions are 28 kJ/mol (109%) too favourable for the four in which HF replaces a borate's OH, and 6 (47%) off on average for the rest.", {"for": ["HF"], "about": "Against the NBS tables (Wagman et al., J. Phys. Chem. Ref. Data 11, Suppl. 2, 1982), ωB97M-V in SMD hydrates a lone HF 14 kJ/mol (43%) too weakly, and a water 4 kJ/mol (16%) too strongly, which by itself makes the side with HF too high."}], "members": [{"member": "HF", "ωB97M-V": -34.2, "PBE0-D3(BJ)": -32.8, "r²SCAN-D4": -36.2, "LC-ωPBE-D3(BJ)": -33.0, "CCSD(T)": -35.1, "ωB97M-V in C-PCM": -31.8}, {"member": "H₃PO₄", "ωB97M-V": 7.4, "PBE0-D3(BJ)": 7.0, "r²SCAN-D4": 8.4, "LC-ωPBE-D3(BJ)": 5.6, "CCSD(T)": 5.8, "ωB97M-V in C-PCM": 5.6}], "agreement": {"margin": 4.0, "all methods": {"on_each_member's_sign": {"agree": 2, "disagree": 0}, "on_each_pair's_order": {"agree": 1, "disagree": 0}}, "PBE0-D3(BJ) against ωB97M-V": {"on_each_member's_sign": {"agree": 2, "disagree": 0}, "on_each_pair's_order": {"agree": 1, "disagree": 0}, "mean_difference": 0.5, "mean_absolute_difference_as_percent_of_the_mean_size": 4.3, "mean_absolute_difference_in_changes_between_members_as_percent_of_their_mean_size": 4.3}, "r²SCAN-D4 against ωB97M-V": {"on_each_member's_sign": {"agree": 2, "disagree": 0}, "on_each_pair's_order": {"agree": 1, "disagree": 0}, "mean_difference": -0.5, "mean_absolute_difference_as_percent_of_the_mean_size": 7.2, "mean_absolute_difference_in_changes_between_members_as_percent_of_their_mean_size": 7.2}, "LC-ωPBE-D3(BJ) against ωB97M-V": {"on_each_member's_sign": {"agree": 2, "disagree": 0}, "on_each_pair's_order": {"agree": 1, "disagree": 0}, "mean_difference": -0.3, "mean_absolute_difference_as_percent_of_the_mean_size": 7.2, "mean_absolute_difference_in_changes_between_members_as_percent_of_their_mean_size": 7.2}, "CCSD(T) against ωB97M-V": {"on_each_member's_sign": {"agree": 2, "disagree": 0}, "on_each_pair's_order": {"agree": 1, "disagree": 0}, "mean_difference": -1.25, "mean_absolute_difference_as_percent_of_the_mean_size": 6.0, "mean_absolute_difference_in_changes_between_members_as_percent_of_their_mean_size": 1.7}, "ωB97M-V in C-PCM against ωB97M-V": {"on_each_member's_sign": {"agree": 2, "disagree": 0}, "on_each_pair's_order": {"agree": 1, "disagree": 0}, "mean_difference": 0.3, "mean_absolute_difference_as_percent_of_the_mean_size": 10.1, "mean_absolute_difference_in_changes_between_members_as_percent_of_their_mean_size": 10.1}}}]}